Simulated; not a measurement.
{"property": "migration barrier, by several methods", "host": "ZnO", "host_structure": "wurtzite", "defect": "interstitial Ca", "charge": 2, "unpaired_electrons": 0, "definition": "The highest point of the lowest path that was found on which the guest can travel without end in at least one direction, counted from the defect's lowest form (a form is a relaxed local minimum), at a fixed charge and spin. As for diffusion in equilibrium, the path needn't pass through that form, though a guest that starts there has to get out of it first. The guest may take a host atom's site while that atom stays beside it (within 3.3 Å for the lowest form, unless the path has a lower one, and about 4.7 Å on the way, or 0.3 Å more in the larger cell). It leaves out the energy to form the defect, and any trapping at others. That path is r²SCAN's, for travel within the (0 0 1) plane. Only this charge was tried. It needn't be the stable one at a given Fermi level.", "in_every_method": "The structures are r²SCAN's, in fixed supercells on the host's r²SCAN lattice, and the other methods' values are at those. A method shares the doubts of those that it builds on. There is no zero-point, thermal or spin–orbit term, and the two functionals have no added dispersion term. The values are for supercells with no spin polarisation, and a state with opposite moments on two parts of the defect can be lower. A charged cell has a uniform background, and no correction, which would nearly cancel in a barrier.", "check_against_measurements": "The only measured barriers of interstitials in oxides were of H, Li and He in TiO₂, SnO₂ and In₂O₃. The methods agreed far better with each other than with those. The search can miss a lower form or path, which no later method would mend, and a measured barrier can include trapping or be along a harder direction.", "methods": [{"method": "r²SCAN", "program": "dft", "how": "Plane-wave PAW DFT, on the host's r²SCAN lattice, with the supercell fixed and all atoms free. Forms were relaxed from many starts and joined by climbing-image elastic bands, in r²SCAN at 420 eV, in 96 sites with one mean-value k-point. The search then went on from its low forms and hops in 300 sites with one mean-value k-point. In all it took 140 relaxations and 116 bands in r²SCAN. r²SCAN's barrier is from single points on the deciding structures, at 520 eV with 2×2×2 k-points. Those runs were made earlier, and aren't among the times below.", "known_error": "It missed 5 measured barriers in oxides by 0.42 eV on average (at worst 1.16 too low).", "doubts": ["Some of these results are doubtful; see the notes after them."], "barrier_eV": 0.43, "notes_on_the_results": {"doubts": ["In r²SCAN a form with the displaced host atom further from the guest, or the host further rearranged, lies up to 0.3 eV below the lowest compact form. It isn't the zero here, so the barrier may be too low by that much, or the defect may break up before it travels."]}}, {"method": "HSE06", "program": "dft", "how": "r²SCAN's value, plus the change from r²SCAN to HSE06 in self-consistent single points, in 96 sites at 520 eV with one mean-value k-point.", "known_error": "It missed 5 measured barriers in oxides by 0.44 eV on average (at worst 1.17 too low).", "barrier_eV": 0.49}, {"method": "RPA+ on r²SCAN's orbitals", "program": "dft", "how": "r²SCAN's value, plus the change from r²SCAN to exact exchange with random-phase correlation and a local short-range correction, evaluated once on r²SCAN's orbitals. That is for the whole cell of 96 sites at 500 eV, without the cores' correlation, at the one k-point (½, ½, 0).", "known_error": "It missed 5 measured barriers in oxides by 0.47 eV on average (at worst 1.16 too low). Another k-point moved its change by up to 0.24 eV in a test with a small gap, and by 0.03 or less in four others.", "barrier_eV": 0.47, "each_run_with_its_scf": ["37.0 minutes on 32 vCPUs, with 28 GiB", "31.6 minutes on 32 vCPUs, with 28 GiB"]}, {"method": "RPA+ on HSE06's orbitals", "program": "dft", "how": "HSE06's value, plus the change from HSE06 to exact exchange with random-phase correlation and a local short-range correction, evaluated once on HSE06's orbitals. That is for the whole cell of 96 sites at 500 eV, without the cores' correlation, at the one k-point (½, ½, 0).", "known_error": "It missed 5 measured barriers in oxides by 0.47 eV on average (at worst 1.16 too low). Other k-points moved its change by up to 0.05 eV in five hops in Si and Ge.", "barrier_eV": 0.47, "each_run_with_its_scf": ["38.2 minutes on 32 vCPUs, with 37 GiB", "46.1 minutes on 32 vCPUs, with 37 GiB"]}, {"method": "CCSD(T) embedded in RPA+", "program": "dft", "how": "The value in RPA+ on HSE06's orbitals, plus the change when coupled cluster with singles, doubles and perturbative triples replaces it for a region around the defect, in the same cell and at the same k-point. It keeps about 8 to 11 virtual natural orbitals for each occupied one, with an MP2 correction for more. The rest of the crystal stays in RPA+.", "known_error": "It missed 5 measured barriers in oxides by 0.46 eV on average (at worst 1.13 too low). A larger region or more virtual orbitals moved it by up to 0.03 eV in five simple closed-shell hops.", "why_null": "It wasn't run, since a region of whole shells, with all the nearest neighbours of the atoms that change, would have over about 48 occupied orbitals, the limit that was set for these machines' memory.", "barrier_eV": null}], "structures": {"about": "r²SCAN's places in the smaller cell, in Å, of the atoms near the change, at the minimum and then at the saddle, where like atoms are paired by nearness. The saddle needn't lie beside the minimum, so the arrows needn't show a single hop, and an atom's periodic image may be nearer to the guest than the place that is shown.", "unit_cell_ang": [[3.235, 0.0, 0.0], [-1.618, 2.802, 0.0], [0.0, 0.0, 5.211]], "supercell_ang": [[0.0, 0.0, 10.422], [0.0, 11.207, 0.0], [-9.705, -5.603, 0.0]], "atoms": ["Ca 0.00 0.00 0.00 → -1.08 -0.55 0.58", "Zn 0.00 4.15 -3.58 → 0.01 3.91 -2.73", "Zn 0.00 2.41 -1.79 → 0.01 1.35 -1.27", "O 1.62 1.27 -0.85 → 1.79 1.22 -0.87", "O 0.00 6.00 -3.47 → 0.00 5.74 -3.36", "O -1.63 1.27 -0.85 → -1.80 1.13 -0.81", "O 0.00 3.79 -0.46 → 0.00 3.63 -0.73", "O 1.51 2.92 -3.27 → 1.63 3.00 -3.35", "O -1.51 2.92 -3.27 → -1.63 2.99 -3.30", "O 0.00 0.13 2.18 → -0.03 0.13 2.33", "O 0.00 0.15 -3.25 → 0.00 0.27 -3.14", "O 0.00 -1.99 -0.84 → -0.08 -1.94 -0.76", "O 0.00 3.94 -5.76 → 0.00 3.89 -5.94", "O -1.60 -2.63 1.85 → -1.53 -2.59 1.82", "O -3.20 0.19 1.84 → -3.12 0.15 1.80", "Zn 1.77 0.94 -2.85 → 1.87 1.13 -2.95", "Zn -1.77 0.94 -2.85 → -1.86 1.11 -2.97", "Zn -1.64 -2.74 -0.12 → -1.63 -3.02 -0.20", "O -3.19 -1.66 -0.72 → -3.13 -1.71 -0.64", "Zn 0.00 5.99 -5.50 → 0.01 5.77 -5.34", "Zn -3.24 0.22 -0.14 → -3.54 0.18 -0.18", "Zn 1.77 3.04 0.14 → 1.79 3.01 0.00", "Zn -1.77 3.03 0.14 → -1.78 3.00 0.00", "Zn 1.68 2.92 -5.36 → 1.64 3.00 -5.34", "Zn -1.69 2.92 -5.36 → -1.62 3.04 -5.28", "Zn 0.00 -1.79 2.61 → 0.11 -1.81 2.79", "Zn -1.64 1.06 2.64 → -1.65 1.18 2.78", "Zn 0.00 5.72 -0.09 → 0.00 5.58 -0.11", "Zn -3.22 -1.70 2.46 → -3.22 -1.75 2.51", "Zn 1.64 6.73 -2.69 → 1.58 6.70 -2.69", "Zn -1.64 6.73 -2.68 → -1.61 6.65 -2.76", "Zn 1.63 -2.74 -0.12 → 1.56 -2.70 -0.09", "Zn 3.19 3.86 -2.67 → 3.25 3.92 -2.72", "Zn 3.23 0.22 -0.13 → 3.21 0.13 -0.08", "Zn 1.64 1.06 2.64 → 1.64 1.08 2.60", "Zn -3.19 3.86 -2.67 → -3.27 3.91 -2.71"]}, "run_times": ["r²SCAN single point, in the DFT code, 2 runs (97 atoms): 11 to 12 s each on 16 vCPUs (AMD EPYC).", "HSE06 single point, in the DFT code, 2 runs (97 atoms): 60 to 66 s each on 16 vCPUs (AMD EPYC).", "RPA+ single point on r²SCAN's orbitals, in the DFT code, 2 runs (97 atoms): 1,899 to 2,225 s each on 32 vCPUs (AMD EPYC).", "RPA+ single point on HSE06's orbitals, in the DFT code, 2 runs (97 atoms): 2,294 to 2,766 s each on 32 vCPUs (AMD EPYC)."]}